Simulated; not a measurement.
{"formula": "Bi3Zn2Ta3O14", "space_group": "R-3m", "property": "orbital make-up of the electronic states", "method": {"name": "r²SCAN, with Löwdin's projections of the states", "program": "our DFT code", "known_error": "In our tests on 61 crystals, our DFT code and VASP agreed within 0.05 eV on a centre and 1 point on a share nine times in ten, but another choice of orbitals often changes a share by 10 to 60% of itself, and typically moves a centre by 0.1 eV, or by 0.3 for an early metal's d and 0.7 for a metal's p."}, "notes": ["Our DFT code projects the states on free atoms' orbitals, made orthogonal by Löwdin's method, and our own script averages over energy, so counts and shares are approximate.", "A shell's centre is the mean energy of the middle 80% of its filled states, over all its element's atoms, and its marks are the means around their 10% and 90% points. Its count includes its share of the bonds, so a formally empty shell has one too.", "What a shell has below the lowest energy that is counted, as in the 2s bands of N, O and F, is left out, so its count can be short.", "In our tests against measurement (in arXiv:1505.05245 and arXiv:2007.11150), r²SCAN put the d states of Zn and Cd 1.6 to 3.2 eV too high.", "Energies are from the valence-band top, and states are counted down to −12 eV, or −17 for Bi 6s and Zn 3d. A shell may have gaps between its marks, so its centre is a mean and needn't be a level. Weight in a distant band can pull a mark far out, and the centre too.", "The shares of the highest filled and the lowest empty state are means over any states that are degenerate with them. Those within 0.3 eV can differ, since a flatter band nearby can outweigh that state.", "The rest of the states lies in shells that aren't named, such as most elements' outer s, or in no orbital, as between the atoms. Most metals' empty p shells aren't projected on, so their neighbours' counts and shares take in part of that weight.", "These states are calculated without spin–orbit coupling, which would split Bi 6p and Ta 5d.", "The remaining notes are on the crystal's structure and ground state.", "With spin–orbit coupling a gap in r²SCAN is usually too narrow, so it needn't be nearer the real one than the gap without."], "values": {"filled_shells": {"Bi 6s": {"electrons_per_atom": 1.9, "centre_eV": -8.3, "lower_mark_eV": -9.7, "upper_mark_eV": -0.7}, "Bi 6p": {"electrons_per_atom": 1.2, "centre_eV": -3.8, "lower_mark_eV": -5.5, "upper_mark_eV": -2.0}, "Zn 3d": {"electrons_per_atom": 9.9, "centre_eV": -4.72, "lower_mark_eV": -5.7, "upper_mark_eV": -2.8}, "Ta 5d": {"electrons_per_atom": 2.3, "centre_eV": -4.13, "lower_mark_eV": -5.7, "upper_mark_eV": -1.8}, "O 2p": {"electrons_per_atom": 5.0, "centre_eV": -2.67, "lower_mark_eV": -5.3, "upper_mark_eV": -0.7}}, "shares_within_0.3_eV_of_the_valence_band_top_percent": {"O 2p": 81, "Bi 6s": 9, "Zn 3d": 5, "Ta 5d": 2, "the rest": 2}, "shares_within_0.3_eV_of_the_conduction_band_bottom_percent": {"Bi 6p": 64, "Ta 5d": 18, "O 2p": 6, "the rest": 10}, "shares_of_the_highest_filled_state_percent": {"O 2p": 80, "Bi 6s": 13, "Zn 3d": 5, "the rest": 2}, "shares_of_the_lowest_empty_state_percent": {"Bi 6p": 69, "Ta 5d": 15, "O 2p": 4, "Zn 3d": 1, "the rest": 11}}, "structure": {"cell": {"a": 7.488, "c": 17.458}, "sites": [["Bi", "9d", 0.5, 0, 0.5], ["Zn", "3a", 0, 0, 0], ["Zn", "3b", 0, 0, 0.5], ["Ta", "9e", 0.5, 0, 0], ["O", "6c", 0, 0, 0.1066], ["O", "18h", 0.1275, 0.8725, 0.6837], ["O", "18h", 0.1476, 0.8524, 0.4451]], "relaxed_in": "r²SCAN", "starting_structure": "a calculated one from the Materials Project"}, "ground_state": {"method": "r²SCAN", "program": "our DFT code", "energy_above_hull_meV_per_atom": 64, "magnetic_order": "none"}, "notes_on_the_results": {"notes": ["The remaining notes are on the crystal's structure and ground state.", "Without spin–orbit coupling, a wide gap in r²SCAN of an oxide of Bi is typically within about 10% of the measured edge of absorption."]}, "run_times": {"this_property": ["Our DFT code, r²SCAN single point with density of states (22 atoms, 4×4×4 k-mesh, 9×9×9 k-mesh for the density of states): 20 s on 16 vCPUs (AMD EPYC)."]}}